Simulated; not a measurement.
{"formula": "Mg4AgGa3", "space_group": "Pmma", "property": "optical response and colour of a metal", "method": {"name": "r²SCAN", "program": "dft", "known_error": "In our tests on 21 metals, its reflectance near 633 nm missed the measured one by 4 percentage points in the median, but by 19 to 28 in copper, TiN and AuAl₂, and in an earlier test by 38 in VN."}, "notes": ["The spectrum is that of independent particles, without local fields or spin–orbit coupling. The free electrons' damping isn't calculated, but taken as 0.1 eV. The transitions between bands are smeared by 0.1 eV, and their lifetimes, which would smooth peaks and dips, are left out.", "A reflectance is a flat surface's at normal incidence, and the colour is that of its mirror reflection in daylight. They and ε are means over polarisations. The film is free-standing and has that mean ε, and the sunlight is AM1.5G. The sphere is far smaller than the wavelength, and a value for a range is a mean over photon energy. The dip is the lowest clear local minimum from 390 to 750 nm, and its place is only rough.", "The lowest plasmon is taken as the first energy at which ε₁ rises through zero with an ε₂ under 2, or under 5 if that zero is sharp. The strongest peak of energy loss can lie far higher. Over 8 eV ε₁ often grazes zero, so the plasmon can be many eV wide, and another zero could have counted. Its energy hasn't been tested against measurement."], "structure": {"cell": {"a": 9.592, "b": 6.282, "c": 4.884}, "sites": [["Mg", "4g", 0, 0.2499, 0], ["Mg", "4k", 0.25, 0.2496, 0.4088], ["Ag", "2c", 0, 0, 0.5], ["Ga", "2d", 0, 0.5, 0.5], ["Ga", "2e", 0.25, 0, 0.9017], ["Ga", "2f", 0.25, 0.5, 0.8997]], "relaxed_in": "r²SCAN", "starting_structure": "a calculated one from the Alexandria database"}, "values": {"unscreened_plasma_energy_of_free_electrons_eV": 7.25, "least_unscreened_plasma_energy_over_polarisations_eV": 6.85, "polarisation_of_plasmon_and_onset": "none, as they are those of the mean ε", "lowest_plasmon_eV": 12.65, "interband_onset_eV": null, "reflectance_percent": {"450 nm": 71, "550 nm": 77, "633 nm": 84, "650 nm": 85}, "permittivity_at_633_nm": {"ε1": -25, "ε2": 12}, "dip_in_reflectance": {"wavelength_nm": 440, "reflectance_percent": 71}, "interband_ε2": {"0.5 eV": 152, "0.75 eV": 83, "1 eV": 46, "1.25 eV": 30, "1.5 eV": 22, "2 eV": 11, "3 eV": 12, "5 eV": 1.9}, "plasmonic_quality_−ε1/ε2_at_633_nm": 2.0, "colour_CIELAB": {"L*": 91, "a*": 3, "b*": 5, "C*": 6}, "sunlight_absorbed_by_an_opaque_piece_percent": 16, "daylight_through_a_10_nm_film_percent": 24, "width_of_hyperbolic_range_eV": 0.0, "absorption_of_a_small_sphere_in_water_um2_per_um3": {"400 to 700 nm": 11, "700 to 1350 nm": 1.3}, "mean_interband_ε2_from_800_to_2500_nm": 57}, "ground_state": {"method": "r²SCAN", "program": "dft", "energy_above_hull_meV_per_atom": 47, "magnetic_order": "none"}, "notes_on_the_results": {"notes": ["The free electrons' plasma energy is 7.25 eV (7.6 along a, 6.9 along b and 7.3 along c). With the transitions between bands, the lowest plasmon lies at 12.65 eV, where the mean ε₁ rises through zero and ε₂, with the free electrons' part, is 0.35.", "The mean ε₂ of the transitions between bands is already over 1 at 0.3 eV, the lowest energy that is looked at, so no onset is given. A clear window, in which it stays under 1 just above the plasmon, is looked for only where the plasmon lies under 5 eV.", "At 633 nm, depending on the polarisation, it reflects 82% along a, 87% along b and 84% along c, a contrast of 5 points.", "The absorption of a small sphere of it in water has no strong, clear peak between 0.5 and 5 eV, but rises to 112 μm² per μm³ by 5 eV. The sphere's plasmon needs ε₁ near −3.5 and a small ε₂."]}, "run_times": {"this_property": ["r²SCAN single point with independent-particle optics (16 atoms, 210 k-points, 105-point k-mesh for the optics, 186 bands, k·p interpolation between the k-points): 2.8 min on 4 vCPUs (AMD EPYC)."]}}